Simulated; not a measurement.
{"formula": "BaSrAsI", "space_group": "R3m", "property": "effective masses", "method": {"name": "r²SCAN+rVV10 without spin–orbit coupling or phonons, as the bare bands' conductivity masses, averaged over each edge's carriers at 300 K", "program": "The DFT code and BoltzTraP2 26.3.1", "known_error": "We have no test on bands as narrow as its holes', whose masses depend strongly on the functional, and whose real carriers often hop as small polarons, while in our tests the electrons' masses of 12 semiconductors were 8% off HSE06's."}, "notes": ["A carrier's mass is the harmonic mean over directions.", "The distance to the next band is the least at one k-point, among the states within 0.1 eV of the edge.", "Spin–orbit coupling on its heavy atoms can change the masses markedly.", "Spin–orbit coupling splits a degenerate valence top, and can make the holes' density-of-states mass lighter.", "Coordinates of k are in the reciprocal axes of the conventional cell.", "The remaining notes are on the crystal's structure and ground state.", "The gap in r²SCAN+rVV10 is typically 20 to 30% too narrow, by our tests."], "structure": {"cell": {"a": 4.695, "c": 24.042}, "sites": [["Ba", "3a", 0, 0, 0], ["Sr", "3a", 0, 0, 0.4684], ["As", "3a", 0, 0, 0.7383], ["I", "3a", 0, 0, 0.2295]], "relaxed_in": "r²SCAN+rVV10", "starting_structure": "a calculated one from the Open Quantum Materials Database"}, "values": {"electron_mass_mₑ": 0.44, "electron_density_of_states_mass_mₑ": 1.1, "effective_density_of_conduction_states_at_300_K_per_cm3": 2.8e+19, "conduction_bottom_at": "zone-boundary point k = (0, 0.5, 1)", "distance_to_the_next_conduction_band_eV": 1.71, "hole_mass_mₑ": 3.5, "hole_masses_by_direction_mₑ": {"in the ab plane": 2.9, "along c": 6.5}, "hole_density_of_states_mass_mₑ": 10, "effective_density_of_valence_states_at_300_K_per_cm3": 8.3e+20, "valence_top_at": "Γ", "distance_to_the_next_valence_band_eV": 0.0}, "ground_state": {"method": "r²SCAN+rVV10", "program": "dft", "energy_above_hull_meV_per_atom": 5, "magnetic_order": "none"}, "notes_on_the_results": {"notes": ["Two bands meet at the valence top, to within 5 meV."]}, "run_times": {"this_property": ["r²SCAN+rVV10 single point with band energies, 3 runs (4 atoms, 64 k-points): from 9 s (bands at 48 k-points) to 43 s (bands at 259 k-points) on 4 vCPUs, summing to 69 s.", "r²SCAN+rVV10 single point with band energies, 3 runs (4 atoms, 64 k-points): from 11 s to 24 s (both of those: bands at 320 k-points) on 16 vCPUs, summing to 48 s.", "BoltzTraP2, band interpolation and Boltzmann transport (4 atoms, 3 bands, 707 irreducible k-points): 31 s on 4 vCPUs (Intel Xeon).", "Together these used 19 vCPU-minutes."]}}